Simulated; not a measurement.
{"formula": "Ni2PuO6", "space_group": "Pnnm", "property": "electric field gradients and quadrupole couplings", "method": {"name": "r²SCAN+U (U = 2.4 eV on Ni and 1 eV on Pu)", "program": "our DFT code", "known_error": "In our tests on 74 crystals, none a known magnet or with a U, 83 quadrupole couplings lay typically 10% from the measured ones, but small ones can be far off, and in four salts with nearly degenerate d orbitals Fe's Mössbauer splittings were mostly 1.6 to 3 times too large."}, "notes": ["The gradients are for atoms at rest. Vzz is the tensor's principal value of largest size. A coupling is the size of eQVzz/h, for the isotope's tabulated quadrupole moment Q (Stone, IAEA, INDC(NDS)-0833, 2021). A site's number counts its element's sites in the structure's order.", "Spin–orbit coupling is left out, which can move the gradients at and beside Pu. In our tests it moved some heavy elements' by next to nothing, and Bi's in Bi₂Se₃ by over half.", "The gradient at Ni is less sure than the known error says. In our repeats of gradients over 0.3 × 10²¹ V/m² that passed our other checks, our DFT code's and VASP's sizes differed by over a quarter at 17 of 48 sites of Ni and 12 of 44 of Ir, against 4% of all others.", "The gradients are those of the magnetic state, whose order, uneven filling of the orbitals or slight distortion can give a site a gradient or an asymmetry that the structure's symmetry forbids. Where it makes a site's atoms differ, the largest is given. An NQR line leaves out the hyperfine field of that order, which would split it.", "The remaining notes are on the crystal's structure and ground state.", "r²SCAN+U can choose the wrong magnetic order, or give one to a crystal that really has none."], "caution": "Some of these results are doubtful; see the notes after them.", "values": {"sites": {"Ni": {"Vzz_1e21_V_per_m2": -1.4, "asymmetry": 0.38, "isotope": "61Ni", "quadrupole_coupling_size_MHz": 5.5, "highest_NQR_line_MHz": 2.82}, "Pu": {"Vzz_1e21_V_per_m2": null}, "O1": {"Vzz_1e21_V_per_m2": -3.71, "asymmetry": 0.64, "Vzz_axis": "at 76° to its shortest bond (to Pu)", "isotope": "17O", "quadrupole_coupling_size_MHz": 2.3, "highest_NQR_line_MHz": 0.645}, "O2": {"Vzz_1e21_V_per_m2": -8.84, "asymmetry": 0.56, "Vzz_axis": "at 80° to its shortest bond (to Ni)", "isotope": "17O", "quadrupole_coupling_size_MHz": 5.47, "highest_NQR_line_MHz": 1.56}}}, "structure": {"cell": {"a": 4.54, "b": 5.099, "c": 8.784}, "sites": [["Ni", "4e", 0, 0, 0.1832], ["Pu", "2c", 0, 0.5, 0], ["O", "4g", 0.2143, 0.1725, 0], ["O", "8h", 0.2417, 0.6745, 0.1682]], "relaxed_in": "r²SCAN+U (U = 2.4 eV on Ni and 1 eV on Pu)", "starting_structure": "a calculated one from the Alexandria database"}, "ground_state": {"method": "r²SCAN+U", "program": "our DFT code", "energy_above_hull_meV_per_atom": 216, "magnetic_order": "ferromagnetic"}, "notes_on_the_results": {"notes": ["In 10²¹ V/m², Vzz comes out as +66.5 (asymmetry 0.13) at Pu. That isn't given as a value, since the f shell may be partly filled, and this calculation can't be relied on for which of its orbitals are filled.", "By Löwdin's projections, O1's p orbital along the axis of Vzz holds 1.61 electrons, and the two across it 1.53 each on average; O2's p orbital along the axis of Vzz holds 1.71 electrons, and the two across it 1.54 each on average. These counts move charge from anions to cations, so they compare only between sites with like neighbours, and to about 0.03 electron. In our tests an imbalance of under 0.2 electron followed the gradient poorly.", "At Ni, a coarser mesh of k-points may change the gradient by up to a quarter, or by 0.04 × 10²¹ V/m² where it is small.", "The remaining notes are on the crystal's structure and ground state.", "The ground state's moments on plutonium are the spins alone, without the orbital moments that spin–orbit coupling brings. The real moments on plutonium, and their order, may be quite different, or they may vanish.", "The electrons with a U may settle in several states, and this is the lowest that a search found in this cell.", "The crystal comes out as a metal with its U, which suits insulators: a U favours moments, and an order of charges or orbitals that would open a gap can be missed."]}, "run_times": {"this_property": ["Our DFT code, r²SCAN+U single point with electric field gradients, 2 runs (18 atoms, spin-polarised): 64 s (432 k-points) and 2.1 min (900 k-points) on 16 vCPUs (Intel Xeon).", "Our DFT code, r²SCAN+U single point (18 atoms, 432 k-points, spin-polarised): 1.8 min on 16 vCPUs (Intel Xeon).", "Together these used 79 vCPU-minutes."]}}